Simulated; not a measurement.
{"formula": "Ni5MnO4(BO3)2", "space_group": "Pmc2_1", "property": "electric field gradients and quadrupole couplings", "method": {"name": "r²SCAN+U (U = 2.4 eV on Ni and 1.7 eV on Mn)", "program": "our DFT code", "known_error": "In our tests on 74 crystals, none a known magnet or with a U, 83 quadrupole couplings lay typically 10% from the measured ones, but small ones can be far off, and in four salts with nearly degenerate d orbitals Fe's Mössbauer splittings were mostly 1.6 to 3 times too large."}, "notes": ["The gradients are for atoms at rest. Vzz is the tensor's principal value of largest size. A coupling is the size of eQVzz/h, for the isotope's tabulated quadrupole moment Q (Stone, IAEA, INDC(NDS)-0833, 2021). A site's number counts its element's sites in the structure's order.", "The gradients are those of the magnetic state, whose order, uneven filling of the orbitals or slight distortion can give a site a gradient or an asymmetry that the structure's symmetry forbids. Where it makes a site's atoms differ, the largest is given. An NQR line leaves out the hyperfine field of that order, which would split it.", "The remaining notes are on the crystal's structure and ground state.", "r²SCAN+U can choose the wrong magnetic order, or give one to a crystal that really has none."], "caution": "Some of these results are doubtful; see the notes after them.", "structure": {"cell": {"a": 2.959, "b": 9.141, "c": 12.315}, "sites": [["Ni", "2a", 0, 0.2441, 0], ["Ni", "2a", 0, 0.2456, 0.2782], ["Ni", "2a", 0, 0.2477, 0.5613], ["Ni", "2b", 0.5, 0.0093, 0.1656], ["Ni", "2b", 0.5, 0.2451, 0.779], ["Mn", "2b", 0.5, 0.4911, 0.3946], ["B", "2b", 0.5, 0.0265, 0.419], ["B", "2b", 0.5, 0.4761, 0.1412], ["O", "2a", 0, 0.1349, 0.7013], ["O", "2a", 0, 0.141, 0.137], ["O", "2a", 0, 0.3621, 0.4228], ["O", "2a", 0, 0.3702, 0.8591], ["O", "2b", 0.5, 0.1016, 0.3224], ["O", "2b", 0.5, 0.1009, 0.5158], ["O", "2b", 0.5, 0.1255, 0.9198], ["O", "2b", 0.5, 0.3741, 0.6398], ["O", "2b", 0.5, 0.399, 0.0446], ["O", "2b", 0.5, 0.3991, 0.2375]], "relaxed_in": "r²SCAN+U (U = 2.4 eV on Ni and 1.7 eV on Mn)", "starting_structure": "a calculated one from the Materials Project"}, "values": {"sites": {"Ni1": {"Vzz_1e21_V_per_m2": -5.69, "asymmetry": 0.07, "isotope": "61Ni", "quadrupole_coupling_size_MHz": 22.3, "highest_NQR_line_MHz": 11.2}, "Ni2": {"Vzz_1e21_V_per_m2": -3.59, "asymmetry": 0.02, "isotope": "61Ni", "quadrupole_coupling_size_MHz": 14.1, "highest_NQR_line_MHz": 7.03}, "Ni3": {"Vzz_1e21_V_per_m2": -5.06, "asymmetry": 0.06, "isotope": "61Ni", "quadrupole_coupling_size_MHz": 19.8, "highest_NQR_line_MHz": 9.91}, "Ni4": {"Vzz_1e21_V_per_m2": -0.86, "asymmetry": 0.54, "isotope": "61Ni", "quadrupole_coupling_size_MHz": 3.36, "highest_NQR_line_MHz": 1.76}, "Ni5": {"Vzz_1e21_V_per_m2": -2.15, "asymmetry": 0.18, "isotope": "61Ni", "quadrupole_coupling_size_MHz": 8.43, "highest_NQR_line_MHz": 4.24}, "Mn": {"Vzz_1e21_V_per_m2": 3.91, "asymmetry": 0.53, "isotope": "55Mn", "quadrupole_coupling_size_MHz": 31.2, "highest_NQR_line_MHz": 8.92}, "B1": {"Vzz_1e21_V_per_m2": 2.76, "asymmetry": 0.07, "Vzz_axis": "along a", "isotope": "11B", "quadrupole_coupling_size_MHz": 2.71, "highest_NQR_line_MHz": 1.35}, "B2": {"Vzz_1e21_V_per_m2": 2.69, "asymmetry": 0.12, "Vzz_axis": "along a", "isotope": "11B", "quadrupole_coupling_size_MHz": 2.64, "highest_NQR_line_MHz": 1.32}, "O1": {"Vzz_1e21_V_per_m2": -5.85, "asymmetry": 0.65, "isotope": "17O", "quadrupole_coupling_size_MHz": 3.62, "highest_NQR_line_MHz": 1.01}, "O2": {"Vzz_1e21_V_per_m2": -4.15, "asymmetry": 0.69, "isotope": "17O", "quadrupole_coupling_size_MHz": 2.57, "highest_NQR_line_MHz": 0.717}, "O3": {"Vzz_1e21_V_per_m2": -3.34, "asymmetry": 0.82, "isotope": "17O", "quadrupole_coupling_size_MHz": 2.07, "highest_NQR_line_MHz": 0.562}, "O4": {"Vzz_1e21_V_per_m2": -6.25, "asymmetry": 0.3, "isotope": "17O", "quadrupole_coupling_size_MHz": 3.87, "highest_NQR_line_MHz": 1.14}, "O5": {"Vzz_1e21_V_per_m2": 5.65, "asymmetry": 1.0, "isotope": "17O", "quadrupole_coupling_size_MHz": 3.5, "highest_NQR_line_MHz": 0.926}, "O6": {"Vzz_1e21_V_per_m2": 5.18, "asymmetry": 0.85, "isotope": "17O", "quadrupole_coupling_size_MHz": 3.2, "highest_NQR_line_MHz": 0.868}, "O7": {"Vzz_1e21_V_per_m2": 5.22, "asymmetry": 0.58, "isotope": "17O", "quadrupole_coupling_size_MHz": 3.23, "highest_NQR_line_MHz": 0.916}, "O8": {"Vzz_1e21_V_per_m2": 5.18, "asymmetry": 0.63, "isotope": "17O", "quadrupole_coupling_size_MHz": 3.2, "highest_NQR_line_MHz": 0.901}, "O9": {"Vzz_1e21_V_per_m2": 4.75, "asymmetry": 0.11, "isotope": "17O", "quadrupole_coupling_size_MHz": 2.94, "highest_NQR_line_MHz": 0.88}, "O10": {"Vzz_1e21_V_per_m2": 5.58, "asymmetry": 0.43, "isotope": "17O", "quadrupole_coupling_size_MHz": 3.45, "highest_NQR_line_MHz": 1.0}}}, "ground_state": {"method": "r²SCAN+U", "program": "our DFT code", "energy_above_hull_meV_per_atom": 3, "magnetic_order": "ferrimagnetic", "kind_of_order_is_decided_in_this_method": false}, "notes_on_the_results": {"notes": ["By Löwdin's projections, B1's p orbital along the axis of Vzz holds 0.53 electrons, and the two across it 0.64 each on average; B2's p orbital along the axis of Vzz holds 0.53 electrons, and the two across it 0.64 each on average. These counts move charge from anions to cations, so they compare only between sites with like neighbours, and to about 0.03 electron. In our tests an imbalance of under 0.2 electron followed the gradient poorly.", "The gradient at Ni1, Ni2, Ni3, Ni4 and Ni5 is less sure than the known error says. In our repeats of gradients over 0.3 × 10²¹ V/m² that passed our other checks, our DFT code's and VASP's sizes differed by over a quarter at 17 of 48 sites of Ni and 12 of 44 of Ir, against 4% of all others.", "At Ni1, Ni2, Ni3, Ni4, Ni5, Mn, O1, O2, O3, O4, O5, O6, O7, O8, O9 and O10, a coarser mesh of k-points may change the gradient by up to a quarter, or by 0.04 × 10²¹ V/m² where it is small.", "Where the asymmetry is near 1, Vzz's sign and axis say little.", "The remaining notes are on the crystal's structure and ground state.", "The magnetic order is undecided, since the lowest states are too close to rank with confidence.", "The electrons with a U may settle in several states, and this is the lowest that a search found in this cell.", "The ground state's Fermi level lies about 1.7 eV below a gap of about 0.7 eV, with 4 holes between them for every 36 atoms.", "The crystal comes out as a metal with its U, which suits insulators: a U favours moments, and an order of charges or orbitals that would open a gap can be missed."]}, "run_times": {"this_property": ["Our DFT code, r²SCAN+U single point with electric field gradients, 2 runs (36 atoms, spin-polarised): 2.5 min (168 k-points) and 4.3 min (288 k-points) on 16 vCPUs (AMD EPYC).", "Our DFT code, r²SCAN+U single point (36 atoms, 288 k-points, spin-polarised): 5.0 min on 16 vCPUs (AMD EPYC).", "Together these used 3.2 vCPU-hours."]}}